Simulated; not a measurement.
{"material": "amorphous SiO₂/largely crystalline HfO₂ with an oxide layer of 50% Nb and 50% Sc", "family": "dipole layers between amorphous silica and largely crystalline hafnia", "design": {"dopant": "Sc", "codopant": "Nb", "share": 50}, "added_cations_1e14_per_cm2": {"Nb": 3.63, "Sc": 3.63}, "method": "Learned potentials made this structure. NEP89 quenched the two films, and PET-MAD relaxed them, and then, with every mass set to 25 u, melted the middle of the stack at 5000 K, held it at 3200 K for 4.5 ps, cooled it to 1400 K in 9 ps and then to 100 K, and relaxed it. r²SCAN at 500 eV (PAW, Γ point, dipole correction) then relaxed it for up to 12 steps, towards 0.12 eV/Å. Atoms tagged 0 stayed where the potentials put them, and those tagged 2 moved as one body. The undoped stacks' and crystalline oxides' values were calculated beforehand in the DFT code, with the same PAW files. A threshold shift is the vacuum step of a blank, which is the same stack with a layer of HfO₂, less this stack's.", "check_against_measurements": "This method missed its check: for six elements, differences between mean shifts were 0.32 V off, where 0.25 was allowed and predicting no change gives 0.44. That supports a large change's direction, and not its size. The other quantities are unchecked. No measured shift was compared for Nb. Measured with Sc alone, in other stacks: −0.05 V for a whole film of its oxide, with fixed charge taken out (Adachi et al., ECS Transactions 11(4), 157, 2007).", "limits": "There is no silicon channel, gate metal or fixed charge, and the layer was put at the interface by hand. The potentials have no explicit long-range electrostatics. PET-MAD's energies favour large dipoles more than r²SCAN's do, so it probably exaggerates differences between layers. The slab's free faces can set its gap. The melt's height is fixed by an assumed volume for each oxide, which the added thickness mostly repeats.", "note": "This is one small glass. Its step scatters from glass to glass by 0.6 to 1.2 V, depending on the layer, so only the mean of many is a prediction. A state's shares are as the DFT code divides it among the atoms, and another division would give other shares.", "zero_of_the_shifts": "The blank only adds HfO₂ to HfO₂, which should shift nothing, yet its vacuum step lies 0.26 ± 0.05 V from that of the stack with no layer, for an unknown cause. So the zero of these shifts is unsure by about that much, and those from the blank were mostly more negative than the measured ones. This layer's mean shift is negative from the blank and positive from the stack with no layer, so the calculation doesn't show which way it moves a threshold.", "threshold_shift_of_all_cells_V": {"mean": -0.1, "standard_error": 0.065, "cells": 128, "mean_from_the_stack_with_no_layer": 0.164}, "r2SCAN": {"vacuum_step_hafnia_less_silica_eV": -1.989, "slab_gap_eV": 3.612, "highest_filled_state_shares": {"O": 0.95, "Si": 0.0, "Hf": 0.04, "Nb": 0.01, "Sc": 0.0}, "lowest_empty_state_shares": {"O": 0.31, "Si": 0.0, "Hf": 0.08, "Nb": 0.57, "Sc": 0.04}, "threshold_shift_V": 1.02, "largest_force_left_eV_per_angstrom": 0.471, "dopants": {"Nb": {"effective_coordination_number": 4.03, "oxygen_bond_angstrom": 1.887, "share_of_its_oxygens_on_Si": 0.12, "share_of_its_oxygens_on_Hf": 0.65}, "Sc": {"effective_coordination_number": 5.26, "oxygen_bond_angstrom": 2.114, "share_of_its_oxygens_on_Si": 0.23, "share_of_its_oxygens_on_Hf": 0.59}}, "Si_O_Si_bridges": 44, "oxygens_on_one_Si": 8, "O_O_bonds": 0}, "structure_from_the_learned_potentials": {"cell_angstrom": [10.5, 10.5, 29.0], "elements": "O O O Si O O Si O O Si Si Si O O Si Si O Si O Si O Si Si Si O O Si O Si O O O Si Si O O Si O O Si O O Si O O O O O O O O O O Si O Si Si O O Si O O O O O O O O Si O O O O Hf Hf O O O O O O O O Hf Hf O O Hf O O O Hf O O O O Hf Hf O O O O Hf O Hf O O O Hf O Hf Hf O O O O O Hf Hf Hf O O O Hf Hf O O Hf O Hf O O O Hf O Hf O O O O Hf O Hf O O O O O Nb O O O Sc Nb Nb O Sc Sc O O O O Sc O O O O Nb", "tags": "011011110011110001000010000011011101011110111101000011001110011110001010212112212221211212111111112222111222212212111221122122111222221121122211111111111111111111111111", "positions_angstrom": [[9.99, 1.163, 5.21], [7.608, 2.789, 12.599], [6.872, 9.307, 13.09], [6.334, 0.602, 6.999], [10.267, 8.29, 9.142], [9.772, 3.625, 14.576], [0.673, 3.559, 13.796], [0.509, 9.726, 11.051], [8.33, 4.993, 7.702], [7.31, 4.896, 8.966], [0.036, 1.905, 9.151], [4.315, 8.334, 9.786], [8.319, 9.574, 10.467], [0.081, 3.13, 10.23], [10.016, 8.405, 7.59], [2.273, 7.023, 6.82], [2.165, 5.665, 5.922], [8.256, 6.459, 11.229], [5.89, 4.426, 8.286], [10.462, 2.546, 5.999], [2.137, 4.033, 7.991], [7.879, 7.685, 5.776], [3.904, 3.835, 11.775], [8.198, 4.75, 6.085], [9.816, 9.944, 7.089], [5.176, 10.099, 6.447], [4.969, 8.501, 6.669], [7.59, 0.715, 5.981], [6.865, 2.789, 11.178], [7.521, 6.278, 9.774], [8.616, 7.689, 7.214], [5.355, 3.357, 11.329], [0.083, 4.54, 11.022], [9.76, 8.844, 10.561], [2.608, 6.528, 8.345], [6.78, 1.258, 10.65], [9.007, 10.452, 5.764], [0.876, 4.466, 12.457], [3.128, 4.311, 10.412], [7.771, 0.398, 9.725], [2.601, 0.549, 11.683], [3.49, 7.952, 6.225], [6.026, 8.197, 12.235], [9.42, 7.564, 11.461], [9.127, 1.206, 9.442], [3.395, 2.631, 12.896], [8.546, 9.016, 5.013], [9.127, 5.103, 11.461], [6.987, 0.029, 8.364], [0.841, 7.789, 6.869], [8.214, 6.169, 5.242], [1.482, 3.083, 5.638], [3.737, 7.051, 10.596], [2.36, 1.328, 13.046], [6.249, 7.796, 5.931], [5.566, 3.624, 6.887], [2.291, 5.145, 9.215], [7.01, 6.87, 12.174], [1.345, 0.966, 9.382], [2.477, 4.132, 6.406], [10.492, 2.224, 7.581], [7.574, 3.667, 10.0], [5.563, 8.804, 10.78], [3.042, 9.421, 9.726], [3.896, 4.992, 12.919], [5.664, 2.043, 7.2], [4.088, 3.887, 6.259], [4.992, 8.235, 8.258], [1.89, 10.338, 10.416], [6.736, 4.058, 5.838], [0.915, 5.524, 10.026], [9.41, 3.754, 5.655], [3.614, 0.426, 21.974], [8.085, 2.475, 14.519], [2.201, 5.682, 22.458], [7.746, 0.229, 17.923], [2.597, 9.165, 20.256], [8.822, 2.184, 23.938], [8.824, 9.18, 23.939], [2.948, 7.492, 18.151], [1.086, 0.433, 22.173], [6.337, 3.934, 22.174], [0.764, 9.184, 23.985], [4.113, 7.616, 16.439], [10.118, 0.432, 23.566], [2.61, 0.465, 18.419], [0.083, 8.172, 15.154], [2.202, 9.182, 22.459], [2.781, 7.171, 14.894], [8.823, 5.684, 23.941], [5.233, 0.348, 18.073], [10.036, 3.098, 20.197], [4.663, 2.478, 19.842], [2.311, 4.175, 17.864], [7.493, 5.584, 20.372], [10.04, 1.214, 19.518], [4.088, 7.176, 19.793], [2.691, 0.978, 16.417], [8.865, 7.427, 21.981], [3.572, 9.18, 23.932], [8.866, 0.428, 21.982], [0.763, 2.183, 23.986], [1.608, 9.034, 18.444], [5.247, 9.008, 19.803], [3.092, 3.964, 19.758], [6.338, 0.435, 22.173], [3.612, 3.93, 21.975], [1.084, 3.932, 22.17], [4.865, 7.432, 23.56], [10.065, 3.308, 18.126], [7.454, 9.184, 22.466], [2.2, 2.184, 22.458], [8.12, 7.871, 18.661], [6.011, 2.183, 23.987], [4.804, 5.251, 19.773], [6.459, 3.776, 17.901], [7.765, 2.566, 20.324], [4.865, 0.432, 23.559], [10.118, 3.932, 23.564], [9.669, 1.078, 17.65], [1.735, 2.6, 20.345], [1.087, 7.432, 22.172], [6.338, 7.434, 22.175], [6.345, 3.906, 19.91], [4.865, 3.932, 23.559], [6.012, 5.682, 23.987], [7.923, 6.127, 16.482], [6.534, 9.022, 17.982], [6.4, 1.05, 15.219], [7.452, 2.184, 22.465], [3.57, 2.181, 23.929], [3.572, 5.684, 23.93], [0.765, 5.681, 23.985], [10.117, 7.432, 23.564], [4.703, 5.645, 15.869], [9.246, 6.772, 19.96], [3.614, 7.428, 21.974], [1.809, 8.341, 12.805], [0.192, 7.692, 18.905], [8.862, 3.931, 21.982], [7.453, 5.683, 22.467], [6.012, 9.185, 23.986], [4.121, 0.309, 19.744], [10.161, 5.09, 19.923], [8.351, 2.241, 16.522], [8.739, 0.508, 14.329], [2.47, 5.784, 20.383], [5.454, 7.123, 17.978], [6.474, 5.113, 16.516], [0.027, 9.756, 17.365], [5.51, 8.975, 16.128], [0.918, 2.033, 13.277], [9.532, 7.737, 16.939], [7.31, 9.94, 14.792], [1.7, 8.692, 14.587], [8.008, 8.814, 16.104], [6.486, 1.68, 17.184], [3.236, 6.923, 12.518], [6.591, 3.889, 15.127], [4.77, 7.862, 13.163], [2.618, 9.302, 16.412], [0.131, 5.782, 16.8], [3.842, 4.017, 14.831], [3.969, 2.415, 15.986], [2.492, 0.312, 14.342], [0.95, 1.857, 16.514], [1.765, 4.049, 14.945], [0.742, 4.103, 16.882]]}, "structure_after_r2SCAN": {"cell_angstrom": [10.5, 10.5, 29.0], "elements": "O O O Si O O Si O O Si Si Si O O Si Si O Si O Si O Si Si Si O O Si O Si O O O Si Si O O Si O O Si O O Si O O O O O O O O O O Si O Si Si O O Si O O O O O O O O Si O O O O Hf Hf O O O O O O O O Hf Hf O O Hf O O O Hf O O O O Hf Hf O O O O Hf O Hf O O O Hf O Hf Hf O O O O O Hf Hf Hf O O O Hf Hf O O Hf O Hf O O O Hf O Hf O O O O Hf O Hf O O O O O Nb O O O Sc Nb Nb O Sc Sc O O O O Sc O O O O Nb", "tags": "011011110011110001000010000011011101011110111101000011001110011110001010212112212221211212111111112222111222212212111221122122111222221121122211111111111111111111111111", "positions_angstrom": [[9.99, 1.163, 5.21], [7.675, 2.92, 12.472], [6.968, 9.498, 12.977], [6.334, 0.602, 6.999], [10.301, 8.294, 9.134], [9.984, 3.758, 14.484], [0.857, 3.686, 13.648], [0.514, 9.79, 11.015], [8.33, 4.993, 7.702], [7.31, 4.896, 8.966], [0.043, 1.903, 9.143], [4.342, 8.358, 9.784], [8.329, 9.545, 10.429], [0.119, 3.118, 10.238], [10.016, 8.405, 7.59], [2.273, 7.023, 6.82], [2.165, 5.665, 5.922], [8.28, 6.492, 11.23], [5.89, 4.426, 8.286], [10.462, 2.546, 5.999], [2.137, 4.033, 7.991], [7.879, 7.685, 5.776], [4.022, 3.926, 11.622], [8.198, 4.75, 6.085], [9.816, 9.944, 7.089], [5.176, 10.099, 6.447], [4.969, 8.501, 6.669], [7.59, 0.715, 5.981], [6.929, 2.809, 11.067], [7.486, 6.264, 9.807], [8.616, 7.689, 7.214], [5.448, 3.452, 11.118], [0.086, 4.575, 10.953], [9.791, 8.862, 10.542], [2.608, 6.528, 8.345], [6.808, 1.252, 10.649], [9.007, 10.452, 5.764], [0.968, 4.634, 12.337], [3.133, 4.371, 10.347], [7.788, 0.386, 9.713], [2.686, 0.652, 11.486], [3.49, 7.952, 6.225], [6.099, 8.318, 12.245], [9.479, 7.572, 11.441], [9.146, 1.191, 9.45], [3.566, 2.707, 12.718], [8.546, 9.016, 5.013], [9.135, 5.121, 11.436], [6.987, 0.029, 8.364], [0.841, 7.789, 6.869], [8.214, 6.169, 5.242], [1.482, 3.083, 5.638], [3.827, 7.07, 10.614], [2.479, 1.468, 12.821], [6.249, 7.796, 5.931], [5.566, 3.624, 6.887], [2.265, 5.157, 9.173], [7.07, 6.985, 12.188], [1.347, 0.945, 9.281], [2.477, 4.132, 6.406], [10.492, 2.224, 7.581], [7.689, 3.619, 9.885], [5.557, 8.879, 10.799], [3.035, 9.388, 9.666], [4.094, 5.067, 12.768], [5.664, 2.043, 7.2], [4.088, 3.887, 6.259], [4.992, 8.235, 8.258], [1.905, 10.344, 10.328], [6.736, 4.058, 5.838], [0.856, 5.536, 9.904], [9.41, 3.754, 5.655], [3.78, 0.637, 21.677], [8.16, 2.749, 14.385], [2.368, 5.894, 22.162], [7.927, 0.336, 17.278], [2.766, 9.295, 19.958], [8.988, 2.395, 23.641], [8.99, 9.391, 23.642], [3.299, 7.705, 17.791], [1.252, 0.644, 21.876], [6.504, 4.145, 21.877], [0.931, 9.395, 23.688], [4.304, 7.799, 15.969], [10.284, 0.643, 23.269], [2.847, 0.58, 18.124], [0.089, 8.361, 14.762], [2.369, 9.394, 22.162], [2.74, 7.303, 14.685], [8.989, 5.895, 23.644], [5.553, 0.587, 17.974], [10.152, 3.248, 19.814], [4.824, 2.722, 19.561], [2.528, 4.349, 17.579], [7.642, 5.816, 20.095], [10.124, 1.376, 19.118], [4.139, 7.367, 19.594], [2.864, 1.125, 16.142], [9.032, 7.638, 21.684], [3.738, 9.392, 23.635], [9.032, 0.639, 21.685], [0.93, 2.395, 23.689], [1.79, 9.168, 18.085], [5.41, 9.051, 19.42], [3.259, 4.138, 19.453], [6.504, 0.646, 21.876], [3.779, 4.141, 21.678], [1.251, 4.144, 21.874], [5.032, 7.644, 23.263], [10.271, 3.484, 17.774], [7.62, 9.395, 22.169], [2.367, 2.395, 22.161], [8.314, 8.033, 18.338], [6.178, 2.394, 23.69], [4.953, 5.528, 19.47], [6.549, 4.104, 17.634], [7.924, 2.797, 20.014], [5.031, 0.643, 23.262], [10.284, 4.143, 23.268], [9.814, 1.28, 17.23], [1.901, 2.79, 20.05], [1.254, 7.643, 21.875], [6.505, 7.645, 21.878], [6.496, 4.146, 19.616], [5.032, 4.144, 23.262], [6.179, 5.894, 23.69], [8.265, 6.14, 16.086], [6.747, 9.226, 17.617], [6.513, 1.315, 14.906], [7.619, 2.395, 22.168], [3.737, 2.392, 23.632], [3.739, 5.895, 23.633], [0.932, 5.893, 23.688], [10.284, 7.643, 23.268], [4.79, 5.825, 15.462], [9.429, 6.988, 19.651], [3.781, 7.64, 21.677], [2.041, 8.548, 12.581], [0.415, 7.84, 18.605], [9.029, 4.142, 21.685], [7.619, 5.895, 22.17], [6.178, 9.396, 23.69], [4.312, 0.444, 19.467], [10.237, 5.257, 19.566], [8.367, 2.589, 16.379], [8.929, 0.76, 14.33], [2.584, 5.976, 20.095], [5.907, 7.139, 17.226], [6.623, 5.513, 16.322], [0.231, 9.933, 17.032], [5.59, 9.352, 15.873], [1.049, 2.184, 13.047], [9.659, 7.818, 16.555], [7.464, 10.169, 14.645], [1.745, 8.888, 14.335], [8.044, 8.782, 15.783], [6.455, 2.01, 16.822], [3.347, 6.986, 12.536], [6.53, 4.06, 14.931], [4.901, 7.957, 13.268], [2.749, 9.451, 16.086], [0.417, 6.006, 16.482], [4.314, 4.074, 14.625], [4.266, 2.484, 15.934], [2.636, 0.479, 14.113], [1.146, 2.015, 16.231], [2.016, 4.127, 14.73], [0.968, 4.31, 16.558]]}, "run_times": ["melt and quench of 2 cells with the learned potential PET-MAD, 64 runs (168 atoms): 2,104 to 5,550 s each on 4 vCPUs (AMD EPYC, Intel Xeon).", "r²SCAN relaxation, 128 runs (168 atoms): 101 to 1,248 s each on 16 vCPUs (AMD EPYC, Intel Xeon).", "HSE06 single point, 4 runs (168 atoms): 422 to 907 s each on 16 vCPUs (AMD EPYC, Intel Xeon)."]}